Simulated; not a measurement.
{"formula": "Y2Ti2O7", "space_group": "Fd-3m", "property": "Raman spectrum", "method": {"name": "harmonic modes at Γ, from force constants, Born charges and Raman tensors by perturbation theory in r²SCAN, with Placzek's formula for a powder's areas at 532 nm and 300 K, off resonance", "program": "The DFT code, with our own scripts for the modes, their symmetries and their areas", "known_error": "In our tests on 40 insulators, half of 110 measured Raman lines were met within 1.4%, and nine in ten within 7%; the line of largest area was the one that is measured strongest in 8 of 10 crystals (whose spectra we took from memory), and no efficiency was set against a measured one."}, "notes": ["Strongest means of largest area. Widths aren't calculated, and a narrow line may stand taller.", "The remaining notes are on the crystal's structure and ground state.", "A real form can lie above another if it is made at high pressure or temperature. DFT can also misrank two forms, as r²SCAN puts rutile above anatase, and hcp Co above bcc.", "In a wide-gap oxide of Ti, V, Nb, Ta, Mo or W, the gap in r²SCAN is typically 0 to 15% below the measured edge of absorption, by our tests."], "values": {"lines_allowed_by_symmetry": 6, "strongest_line_cm-1": 307, "strongest_line_percent_of_area": 64, "strongest_line_efficiency_1e-9_per_cm_per_sr": 640, "total_efficiency_1e-9_per_cm_per_sr": 990, "lines": [{"frequency_cm-1": 307, "symmetry": "T2g", "area_percent_of_strongest": 100, "kinetic_energy_and_motion": "O 100%"}, {"frequency_cm-1": 326, "symmetry": "Eg", "area_percent_of_strongest": 23, "kinetic_energy_and_motion": "O 100%"}, {"frequency_cm-1": 445, "symmetry": "T2g", "area_percent_of_strongest": 1, "kinetic_energy_and_motion": "O 100%"}, {"frequency_cm-1": 509, "symmetry": "A1g", "area_percent_of_strongest": 31, "kinetic_energy_and_motion": "O 100%"}, {"frequency_cm-1": 572, "symmetry": "T2g", "area_percent_of_strongest": "<1", "kinetic_energy_and_motion": "O 100%"}, {"frequency_cm-1": 785, "symmetry": "T2g", "area_percent_of_strongest": "<1", "kinetic_energy_and_motion": "O 100%; stretches Ti–O"}], "optical_modes_by_where_symmetry_allows_them": {"Raman": "A1g + Eg + 4T2g", "infrared": "7T1u", "neither Raman nor infrared": "3A2u + 3Eu + 2T1g + 4T2u"}, "mean_electronic_permittivity": 5.38}, "structure": {"origin_choice": 2, "cell": {"a": 10.095}, "sites": [["Y", "16c", 0, 0, 0], ["Ti", "16d", 0.5, 0.5, 0.5], ["O", "8a", 0.125, 0.125, 0.125], ["O", "48f", 0.4204, 0.125, 0.125]], "relaxed_in": "r²SCAN", "starting_structure": "a measured one from the Crystallography Open Database"}, "ground_state": {"method": "r²SCAN", "program": "dft", "energy_above_hull_meV_per_atom": 9, "magnetic_order": "none"}, "notes_on_the_results": {"notes": ["A separate calculation of its harmonic spectrum, by frozen waves, found no imaginary mode at its own wavevectors.", "The remaining notes are on the crystal's structure and ground state.", "The crystal lies 9 meV per atom above another structure of this formula, one built by analogy with a form of Nd₂Ti₂O₇, in space group P2_1."]}, "run_times": {"this_property": ["r²SCAN DFPT Γ-point phonons, permittivity and Born charges with their ground state (22 atoms, 4×4×4 k-mesh, 4×4×4 k-mesh for the density and further k-points of its own for the field's response): 48 s on 16 vCPUs (AMD EPYC).", "r²SCAN DFPT Raman tensors and χ⁽²⁾ with their ground state (22 atoms, 3×3×3 k-mesh, 3×3×3 k-mesh for the density and further k-points of its own for the field's response): 48 s on 16 vCPUs (AMD EPYC).", "Together these used 26 vCPU-minutes."]}}